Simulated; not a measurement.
{"formula": "C13H17ClN4O4", "space_group": "P2_1", "property": "band gap", "method": {"name": "HSE06, without phonons or spin–orbit coupling, but for the values that name the coupling", "program": "dft", "known_error": "In our tests on crystals of molecules or rare-gas atoms, HSE06's gap was 2 to 4.6 eV narrower than our G₀W₀'s and 3.8 narrower than one measured band gap, though 0.3 above one edge of absorption."}, "notes": ["Coordinates of k are in the reciprocal axes of the conventional cell."], "structure": {"cell": {"a": 4.765, "b": 16.078, "c": 8.946, "beta": 96.73}, "sites": [["C", "2a", 0.0229, 0, 0.0678], ["C", "2a", 0.0447, 0.6943, 0.62], ["C", "2a", 0.1148, 0.5793, 0.289], ["C", "2a", 0.1265, 0.4862, 0.3209], ["C", "2a", 0.151, 0.1418, 0.0175], ["C", "2a", 0.2427, 0.5833, 0.1417], ["C", "2a", 0.2299, 0.9892, 0.1852], ["C", "2a", 0.2684, 0.9106, 0.276], ["C", "2a", 0.2853, 0.6511, 0.7073], ["C", "2a", 0.4139, 0.4639, 0.2718], ["C", "2a", 0.411, 0.0582, 0.2184], ["C", "2a", 0.4498, 0.3745, 0.2288], ["C", "2a", 0.4361, 0.8454, 0.2011], ["H", "2a", -0.037, 0.7428, 0.6884], ["H", "2a", 0.0356, 0.9543, 0.7545], ["H", "2a", 0.1235, 0.451, 0.9718], ["H", "2a", 0.1224, 0.1502, 0.4186], ["H", "2a", 0.0952, 0.1068, 0.7181], ["H", "2a", 0.0647, 0.8847, 0.2967], ["H", "2a", 0.1123, 0.7241, 0.5204], ["H", "2a", 0.195, 0.5009, 0.5395], ["H", "2a", 0.2544, 0.6123, 0.3747], ["H", "2a", 0.2564, 0.2972, 0.0795], ["H", "2a", 0.3436, 0.6427, 0.1226], ["H", "2a", 0.3798, 0.9255, 0.3863], ["H", "2a", 0.3699, 0.3702, 0.8344], ["H", "2a", 0.3125, 0.8153, 0.1059], ["H", "2a", 0.3495, 0.8657, 0.8179], ["H", "2a", 0.4593, 0.3376, 0.3328], ["H", "2a", 0.4183, 0.9805, 0.6383], ["O", "2a", 0.0898, 0.4623, 0.4679], ["O", "2a", 0.117, 0.2078, 0.9503], ["O", "2a", 0.2178, 0.3507, 0.1237], ["O", "2a", 0.4377, 0.5181, 0.1429], ["N", "2a", 0.016, 0.5728, 0.0109], ["N", "2a", 0.367, 0.1286, 0.1325], ["N", "2a", 0.3687, 0.5719, 0.6783], ["N", "2a", 0.4394, 0.688, 0.8213], ["Cl", "2a", 0.4554, 0.2643, 0.6646]], "relaxed_in": "r²SCAN+rVV10", "starting_structure": "a measured one from the Crystallography Open Database"}, "values": {"band_gap_eV": 4.38, "gap_type": "indirect", "valence_top_at": "zone-boundary point k = (0.5, 0, −0.5)", "conduction_bottom_at": "Γ", "least_direct_gap_eV": 4.56, "least_direct_gap_at": "zone-boundary point k = (0.5, 0, −0.5)", "band_gap_with_spin_orbit_eV": 4.38}, "ground_state": {"method": "r²SCAN+rVV10", "program": "dft", "energy_above_hull_meV_per_atom": 243, "band_gap_eV": 3.58, "magnetic_order": "none"}, "notes_on_the_results": {"notes": ["Spin–orbit coupling doesn't change the gap in r²SCAN on this structure, and so is taken not to change HSE06's.", "The remaining notes are on the crystal's structure and ground state.", "Its volume ends 7% smaller than in the measured structure from which it began. The calculation leaves out thermal and zero-point expansion."]}, "run_times": {"this_property": ["HSE06 single point with band energies (78 atoms, 8 k-points, bands at 4 k-points): 64 s on 32 vCPUs (Intel Xeon).", "r²SCAN single point, 2 runs (78 atoms): 20 s (16 k-points) and 45 s (64 k-points) on 16 vCPUs (Intel Xeon).", "r²SCAN single point with band energies, 2 runs (78 atoms, 16 k-points): 38 s (bands at 27 k-points) and 63 s (bands at 42 k-points) on 16 vCPUs (Intel Xeon).", "r²SCAN+SOC single point with band energies (78 atoms, 16 k-points, with a search for the band edges over many further k-points): 5.2 min on 16 vCPUs (Intel Xeon).", "Together these used 2.7 vCPU-hours.", "Of these, the runs added for a study of the band edges with spin–orbit coupling (methods run: r²SCAN, r²SCAN+SOC) used 2.1 vCPU-hours.", "A calculation may also rest on runs that weren't added for it."]}}